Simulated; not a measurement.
{"formula": "Th6C3N2H", "space_group": "C2/m", "property": "plasma frequency and Fermi velocity", "method": {"name": "r²SCAN", "program": "The DFT code and BoltzTraP2 26.3.1", "known_error": "In our tests on 28 metals, its plasma frequencies missed the measured ones by 13% in the median and were mostly too high, most of all in the magnets Fe and FeSn, at 1.7 and 2.6 times the measured."}, "notes": ["BoltzTraP2 interpolated the bands from 2112 irreducible k-points. The sums over the Fermi surface are at 300 K, without spin–orbit coupling. The plasma frequency is Drude's, unscreened. All electrons are taken to have one mean free path λ, which isn't calculated. Correlations that make electrons heavier are left out."], "structure": {"cell": {"a": 6.478, "b": 11.215, "c": 6.407, "beta": 109.77}, "sites": [["Th", "4i", 0.2397, 0, 0.7567], ["Th", "8j", 0.2443, 0.1728, 0.2486], ["C", "2a", 0, 0, 0], ["C", "4g", 0, 0.3299, 0], ["N", "4h", 0, 0.165, 0.5], ["H", "2d", 0, 0.5, 0.5]], "relaxed_in": "r²SCAN", "starting_structure": "a calculated one from the Alexandria database"}, "values": {"plasma_frequency_eV": 3.62, "rms_fermi_velocity_1e5_m_per_s": 4.72, "resistivity_times_mean_free_path_1e-16_ohm_m2": 18.7, "lowest_plasma_frequency_eV": 3.35, "highest_plasma_frequency_eV": 3.88, "resistivity_times_mean_free_path_along_best_axis_1e-16_ohm_m2": 17.2, "resistivity_times_mean_free_path_along_worst_axis_1e-16_ohm_m2": 20.7}, "ground_state": {"method": "r²SCAN", "program": "dft", "energy_above_hull_meV_per_atom": 11, "magnetic_order": "none"}, "notes_on_the_results": {"notes": ["The plasma frequency is 3.88 eV at 5° from [10−1], 3.61 along b and 3.35 at 6° from [101], with a root mean square of 3.62. On their own k-mesh, these sums have 0.41 states per eV and atom at the Fermi level.", "The resistivity times λ is 17.2 × 10⁻¹⁶ Ω m² at 10° from [10−1], 18.6 along b and 20.7 at 11° from [101], with a harmonic mean of 18.7."]}, "run_times": {"this_property": ["r²SCAN single point with band energies, 8 runs (12 atoms, 6×6×6 k-mesh): from 16 s (bands at 116 k-points) to 45 s (bands at 1,056 k-points) on 16 vCPUs (Intel Xeon), summing to 3.5 min.", "BoltzTraP2, band interpolation and Boltzmann transport, 4 runs (12 atoms, 6 bands): from 3 s (116 irreducible k-points) to 19 s (2,112 irreducible k-points) on 4 vCPUs (AMD EPYC), summing to 31 s.", "Together these used 59 vCPU-minutes."]}}